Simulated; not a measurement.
{"formula": "ZrCuAuAl", "space_group": "P-6m2", "property": "plasma frequency and Fermi velocity", "method": {"name": "r²SCAN", "program": "The DFT code and BoltzTraP2 26.3.1", "known_error": "In our tests on 28 metals, its plasma frequencies missed the measured ones by 13% in the median and were mostly too high, most of all in the magnets Fe and FeSn, at 1.7 and 2.6 times the measured."}, "notes": ["BoltzTraP2 interpolated the bands from 288 irreducible k-points. The sums over the Fermi surface are at 300 K, without spin–orbit coupling. The plasma frequency is Drude's, unscreened. All electrons are taken to have one mean free path λ, which isn't calculated. Correlations that make electrons heavier are left out."], "values": {"plasma_frequency_eV": 3.0, "rms_fermi_velocity_1e5_m_per_s": 3.43, "resistivity_times_mean_free_path_1e-16_ohm_m2": 21.9, "lowest_plasma_frequency_eV": 2.33, "highest_plasma_frequency_eV": 3.29, "resistivity_times_mean_free_path_along_best_axis_1e-16_ohm_m2": 21.2, "resistivity_times_mean_free_path_along_worst_axis_1e-16_ohm_m2": 23.3}, "structure": {"cell": {"a": 4.312, "c": 8.406}, "sites": [["Zr", "1a", 0, 0, 0], ["Zr", "1d", "1/3", "2/3", 0.5], ["Cu", "2g", 0, 0, 0.3453], ["Au", "2h", "1/3", "2/3", 0.1681], ["Al", "2i", "2/3", "1/3", 0.277]], "relaxed_in": "r²SCAN", "starting_structure": "a calculated one from the Open Quantum Materials Database"}, "ground_state": {"method": "r²SCAN", "program": "dft", "energy_above_hull_meV_per_atom": 26, "magnetic_order": "none"}, "notes_on_the_results": {"notes": ["The plasma frequency is 3.29 eV in the ab plane and 2.33 along c, with a root mean square of 3.00. On their own k-mesh, these sums have 0.50 states per eV and atom at the Fermi level.", "The resistivity times λ is 21.2 × 10⁻¹⁶ Ω m² in the ab plane and 23.3 along c, with a harmonic mean of 21.9."]}, "run_times": {"this_property": ["r²SCAN single point with band energies, 2 runs (8 atoms, 405 k-points): 16 s (bands at 64 k-points) and 23 s (bands at 135 k-points) on 4 vCPUs (AMD EPYC).", "r²SCAN single point with band energies, 3 runs (8 atoms, 405 k-points): from 19 s (bands at 320 k-points) to 24 s (bands at 288 k-points) on 16 vCPUs, summing to 64 s.", "BoltzTraP2, band interpolation and Boltzmann transport, 3 runs (8 atoms): from 4 s (6 bands, 288 irreducible k-points) to 6 s (7 bands, 135 irreducible k-points) on 4 vCPUs (Intel Xeon), summing to 16 s.", "Together these used 21 vCPU-minutes."]}}